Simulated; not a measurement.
{"step": "Ni(CH2CHCH2)(Cp)* → Ni(cyclo[CCHCHCHCH])(CH2CHCH2)* + H*", "covered_by": "N(CH3)2*, 3 in the cell, or 2.6 a nm²", "abbreviations": {"Cp": "cyclopentadienyl, C5H5"}, "face": "NiSi₂(111)", "about": "Part of a network of reactions for the thermal atomic layer deposition of NiSi2 on itself. The slab was cut from the crystal at rev-vdW-DF2's lattice (a = 5.437 Å), and is 10.9 Å thick, with its lowest 50% of atoms held and Si outermost. In rev-vdW-DF2 it had the lowest surface energy of 18 endings of 9 low-index faces that aren't polar, each in its smallest cell, at chemical potentials midway between those of the film's equilibria with its two neighbouring solids. In rev-vdW-DF2's tests of this slab with Cl, CO and an adatom, a finer k-mesh than the energies' moved an energy of adsorption by up to 0.02 eV (2.5%), a wider cell (where the site was the same) by 0.009 eV (1.1%), and more held layers by 0.01 eV (1.2%), where the percentages are of those energies' mean size.", "method": "Plane-wave PAW DFT in our DFT code. rev-vdW-DF2 made the structures and vibrations, from starts that learned potentials proposed, and r²SCAN+rVV10, optB88-vdW and RPBE are single points on those structures. optB88-vdW is close kin to rev-vdW-DF2, so their agreement shows little. RPBE has no dispersion, so it binds large fragments too weakly, to the slab and to each other. A star marks what is adsorbed. Energies are electronic, with no zero-point energy unless they say so. PET-MAD ran with D3 dispersion. The slab is Ni36Si72, with its lowest 54 atoms held, in a cell of 1.15 nm² by 30 Å, with a dipole correction. Its k-mesh is 2×2 shifted for structures and 3×3 shifted for energies, which are extrapolated from a Gaussian smearing of 0.2 eV. Each energy had a search for lower electronic states. rev-vdW-DF2's also tested for a magnet, and the other methods have spin only where it found one. In a bond or a structure the slab's atoms are marked (s) and the layer's (l), and z is from the slab's highest atom under the layer alone. Atoms count as bonded within 1.22 times the sum of their covalent radii plus 0.1 Å, and hollows of different stacking aren't told apart. Wavenumbers are with the slab held still, so by the reduced mass the stretch of a bond to one of its atoms is too low, by up to about half where that atom is much the lighter. The layer is held still too, so the stretch of a heavy atom's bond to one of its light atoms can be several times too low. The layer's copies are spectators, and whatever the equation names is added to them. Every structure has that same count, which stay whole on the slab but are arranged anew, and its energy is taken against the layer alone, as its own search arranged it, which needn't be the lowest way. What is added can squeeze the spectators into the rest of a small cell, which can cost more than on a wide face at this coverage. Only a metal atom that is added, bare or in a complex, may bond to spectators, and not if one of its ligands is their like. Any other bond to one counts as another species, and so as another step. Whether such a layer would form, or last at a process's temperature, isn't tested here. Each reactant and product is at its lowest found, in a cell of its own with the whole layer. But Ni(CH2CHCH2)(Cp)* was sought by landing the free molecule, so a lower form may lie behind a barrier. A path may pass through such a form, and the values still count from the given one.", "the_layer_alone_in_rev-vdW-DF2": {"copies_by_their_bonds": {"N to 1 Si": 3}}, "search": "The learned potential PET-MAD began 18 scans and 40 guesses with the bonds half made, tried tops in 128 further arrangements of the spectators, and refined the lowest. DFT tried 3 of its lowest paths, and a lower one may exist. Moves between sites, of the spectators too, are taken to be faster than the step.", "known_errors": ["Against 15 barriers of small molecules on Ru, Rh, Ir and NiAl, derived from measurements (three are those of functionals that match molecular beams, one of them RPBE), the mean absolute error was 0.41 eV (46% of the mean size) in rev-vdW-DF2, 0.50 (55%) in r²SCAN+rVV10, 0.35 (39%) in optB88-vdW and 0.16 (18%) in RPBE. On average rev-vdW-DF2 put the 7 from the gas 0.56 eV (77%) too low, the 5 splittings on the surface 0.29 eV (31%) too low and the 3 recombinations 0.28 eV (22%) too high. In rev-vdW-DF2, 29 differences between them of over 0.2 eV (0.87 on average) were 58% off, and 86% had the right sign. So rev-vdW-DF2 missed our pass mark (0.2 eV and 25%, with differences under 50% off and 85% right in sign). RPBE met it. Trends between faces are barely tested. No measured case had a halogen, a precursor or a large ligand, or was on Mo or a silicide.", "In all 26 whole reactions that were checked against tabulated enthalpies (of metal halides, carbonyls and RuO₄), all four methods put the way from the gaseous precursor to the film too far uphill, by a mean 1.6 to 1.9 eV a molecule (47% to 57% of the mean size). Their spread doesn't show this error, and how it's shared among the steps is unknown.", "That check is of clean faces. Among spectators only two values were checked, water's binding among O on Ru and CO's barrier to burning among O on Rh (with 0.44 of a layer, against the measured 0.5), and the mean absolute error was 0.18 eV (20% of the mean size) in rev-vdW-DF2, 0.33 (37%) in r²SCAN+rVV10, 0.18 (21%) in optB88-vdW and 0.27 (30%) in RPBE. These are too few for a pass.", "A lower arrangement may exist. A fragment that is no step's reactant has seldom had such a start.", "Of 161 random states and tops on covered faces, a search twice as long from another seed found one lower by over 0.1 eV for 29 (18%), by 1.12 eV at most, and only a higher one for 25. It found one for 1 of the 2 that had none.", "In 14 random cases with no spin in the narrower cells, VASP's r²SCAN+rVV10 gave the saddles' heights over their two ends within 0.008 eV of this program's on average (1.0% of their mean size), and 0.04 eV at worst."], "outcome": "The top is a saddle that was converged on DFT's forces, with a negative curvature along its mode. DFT relaxations from its two sides gave the structures before and after it. Those could stop at 0.05 eV/Å, so either may be a shelf and no true minimum.", "top_above_the_reactants_eV": {"covered": {"rev-vdW-DF2": 1.14, "r²SCAN+rVV10": 1.21, "optB88-vdW": 1.23, "RPBE": 1.39, "range": "0.25 eV, 20% of their mean size (0.09 eV without RPBE)"}}, "top_above_the_free_molecule_eV": {"covered": {"rev-vdW-DF2": -0.13, "r²SCAN+rVV10": -0.24, "optB88-vdW": -0.26, "RPBE": 2.18, "range": "2.44 eV, 347% of their mean size (0.13 eV without RPBE)", "signs": "differ, but only by RPBE's"}, "clean": {"rev-vdW-DF2": -0.73, "r²SCAN+rVV10": -0.84, "optB88-vdW": -0.82, "RPBE": 0.73}}, "rise_of_the_top_from_the_clean_face_eV": {"rev-vdW-DF2": 0.6, "r²SCAN+rVV10": 0.6, "optB88-vdW": 0.56, "RPBE": 1.45, "range": "0.89 eV, 111% of their mean size (0.04 eV without RPBE)", "signs": "agree"}, "entrance": "PET-MAD pressed the molecule through the layer onto the slab and lifted it off in several ways, and DFT relaxed only the highest point of the lowest one or two, with the height of its centre held and springs that keep its bonds from stretching far, which can raise it. A point whose layer then moved by over 0.8 Å is passed over, so the easiest way in may be lower. It lay 6.3 Å from the slab, and at -0.15 eV against the free molecule in rev-vdW-DF2. So no clear barrier over the gas was seen, but the potential may hide one further in. The layer moved by up to 0.5 Å in that relaxation, so a point further in may lie higher.", "rates": {"about": "By transition-state theory, at kT/h over the highest in free energy of the top and the two sides, with no tunnelling, diffusion or count of equivalent paths. Where two fragments meet, a constant is per site, and is to be multiplied by both coverages. The adsorbate's atoms vibrate harmonically on a rigid slab, with imaginary modes and those under 50 cm⁻¹ raised to that, which understates the entropy of what is loosely bound. They leave out the layer's own vibrations and the entropy of its arrangements. The products apart have no energy here, so no rise to them is counted.", "°C": [200, 300, 400], "forward": {"rev-vdW-DF2_zero_point_change_to_the_top_eV": -0.2, "rev-vdW-DF2_prefactor_over_the_top_at_300_°C_per_s": "3.6e+12", "log10_rate_constant_per_s": {"rev-vdW-DF2": [2.5, 4.3, 5.6], "r²SCAN+rVV10": [1.7, 3.7, 5.1], "optB88-vdW": [1.6, 3.6, 5.0], "RPBE": [-0.2, 2.1, 3.7], "range": [2.7, 2.2, 1.9], "range_without_RPBE": [0.9, 0.7, 0.6]}}, "from_the_gas": {"about": "Of an ideal gas that is trapped at every collision, and then either leaves or takes this step, on 15 sites a nm². It assumes a free way to where the path begins, which may be a ready hole in the layer, so the real chance may be orders of magnitude lower.", "collisions_per_site_and_s_at_10_Pa": [6300.0, 5700.0, 5300.0], "log10_chance_per_collision_if_the_way_in_is_free": {"rev-vdW-DF2": [-3.2, -3.6, -3.8], "r²SCAN+rVV10": [-2.1, -2.6, -3.0], "optB88-vdW": [-1.8, -2.4, -2.8], "RPBE": [-27.9, -23.9, -21.1], "range": [26.1, 21.5, 18.3], "range_without_RPBE": [1.4, 1.2, 1.0]}}}, "in_rev-vdW-DF2": {"apart": {"Ni(CH2CHCH2)(Cp)*": "Ni to 1 Si; C to 1 Si"}, "along_the_path": {"before": {"eV_against_the_top_on_the_structures_mesh": -0.7, "parting_C12–H13_Å": 1.1, "bonded": "Ni to 1 Ni and 2 Si; C to 1 Si (×2)"}, "top": {"eV_against_the_top_on_the_structures_mesh": 0.0, "parting_C12–H13_Å": 1.53, "bonded": "Ni to 1 Ni and 2 Si; C to 1 Si (×2); H to 1 Si"}, "after": {"eV_against_the_top_on_the_structures_mesh": -0.54, "parting_C12–H13_Å": 2.31, "bonded": "Ni to 1 Ni and 2 Si; C to 1 Si (×2); H to 1 Ni and 1 Si"}}, "at_the_top": {"bonds_to_the_slab_Å": {"Ni1–Si(s)": [2.3, 2.55], "Ni1–Ni(s)": [2.49], "C7–Si(s)": [1.94], "C12–Si(s)": [1.92], "H13–Si(s)": [1.82]}, "own_bonds_Å": {"Ni1–C2": 2.08, "Ni1–C5": 2.06, "C2–C5": 1.39, "C5–C7": 1.5, "Ni1–C12": 2.12, "C10–C12": 1.45, "Ni1–C14": 2.16, "C12–C14": 1.48, "C14–C16": 1.4, "C10–C18": 1.39, "C16–C18": 1.43}, "bader_charge_e": -1.43, "bader_charges_e": {"Ni1": 0.24, "C2": -0.14, "C5": -0.09, "C7": -0.61, "C10": -0.05, "C12": -0.78, "C14": -0.14, "C16": -0.05, "C18": -0.05}, "work_function_eV": {"the_layer_alone": 3.94, "with_it": 3.95}, "wavenumbers_cm-1": "1181i 66 78 113 130 166 174 182 207 218 229 258 310 350 398 423 549 564 579 659 681 713 720 806 814 827 868 869 888 896 919 970 1025 1033 1041 1068 1096 1128 1159 1164 1238 1257 1327 1368 1377 1380 1444 1498 2925 2961 3024 3033 3049 3096 3109 3111 3121", "to_the_nearest_spectators_Å": ["H8–H(l) 1.95", "H9–H(l) 2.34", "H4–N(l) 2.42"], "structure_Å": "Ni1 0.00 0.00 1.41; C2 -1.24 1.23 2.53; H3 -1.69 0.61 3.31; H4 -1.94 1.78 1.90; C5 0.08 1.63 2.66; H6 0.67 1.27 3.51; C7 0.73 2.70 1.83; H8 0.59 3.72 2.23; H9 1.82 2.53 1.79; C10 2.77 -0.09 2.76; H11 3.56 0.60 2.48; C12 1.93 -0.80 1.81; H13 2.32 -1.96 0.90; C14 0.94 -1.53 2.61; H15 0.33 -2.36 2.23; C16 1.24 -1.30 3.96; H17 0.72 -1.76 4.80; C18 2.34 -0.40 4.04; H19 2.76 0.00 4.97; Ni(s) 0.17 0.61 -1.00; Si(s) -1.72 -0.47 -0.04; Si(s) 2.02 -0.47 -0.08; Si(s) 0.19 2.79 -0.03; H(l) -0.62 4.79 3.32; H(l) 3.19 4.41 1.98; N(l) -4.15 2.78 1.77"}}, "notes": ["In RPBE the reactant lies above the free molecule at this structure, so barriers and rates from that state mean little there."], "run_times": ["a search for a fragment's layers with the learned potential PET-MAD (189 atoms): 6,676 s on 16 vCPUs (AMD EPYC).", "anneals by molecular dynamics, and relaxations with a learned potential, and not DFT (135 atoms): 94 s on one shared H100.", "relaxations with a learned potential, and not DFT (135 atoms): 1 s on one shared H100.", "rev-vdW-DF2 relaxation of a slab in our DFT code, 5 runs (135 atoms): 136 to 416 s each on 16 vCPUs (AMD EPYC).", "rev-vdW-DF2 single point on a slab in our DFT code, with a search for lower electronic states, 4 runs (135 to 154 atoms): 29 to 961 s each on 16 vCPUs (AMD EPYC, Intel Xeon).", "a search for a fragment's poses with the learned potential PET-MAD (127 atoms): 819 s on 16 vCPUs (AMD EPYC).", "a search for a step's saddles with the learned potential PET-MAD, 2 runs (127 to 154 atoms): 4,008 to 4,124 s each on 16 vCPUs (AMD EPYC, Intel Xeon).", "a search for a fragment's poses among spectators with the learned potential PET-MAD (154 atoms): 2,046 s on 16 vCPUs (AMD EPYC).", "rev-vdW-DF2 search for a saddle and its ends in our DFT code, with the learned potential PET-MAD choosing the steps (154 atoms): 1,234 s on 16 vCPUs (AMD EPYC).", "r²SCAN+rVV10 single point on a slab in our DFT code, with a search for lower electronic states, 2 runs (135 to 154 atoms): 184 to 305 s each on 16 vCPUs (AMD EPYC).", "optB88-vdW single point on a slab in our DFT code, with a search for lower electronic states, 2 runs (135 to 154 atoms): 120 to 252 s each on 16 vCPUs (AMD EPYC, Intel Xeon).", "RPBE single point on a slab in our DFT code, with a search for lower electronic states, 2 runs (135 to 154 atoms): 57 to 194 s each on 16 vCPUs (AMD EPYC, Intel Xeon).", "rev-vdW-DF2 force constants of an adsorbate by finite differences in our DFT code, 4 runs (154 atoms): 437 to 1,356 s each on 16 vCPUs (AMD EPYC, Intel Xeon)."]}